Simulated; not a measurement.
{"formula": "Th3Bi4", "space_group": "I-43d", "property": "electronic permittivity and Born charges", "method": {"name": "HSE06 perturbation theory, with the ions held, on the structure from r²SCAN+rVV10", "program": "dft", "known_error": "In our tests of HSE06 on 19 crystals without moments, the electronic permittivity was typically 2% from the measured one, and at worst 35% too low."}, "notes": ["The indices and the reflectance, at normal incidence, hold well below the gap and above the vibrations, and the polarisability is by Clausius and Mossotti's relation.", "Tensors have x along a and y in the plane of a and b, and a Born tensor is that of the atom at its site's listed position, with a row for each direction of the field.", "The structure's stability wasn't tested in HSE06.", "The remaining notes are on the crystal's structure and ground state.", "Without spin–orbit coupling, the gap in r²SCAN+rVV10 of a compound of Pb, Bi or Po can be far wider than the real one, as it is in PbTe and Bi₂Te₃.", "With spin–orbit coupling a gap in r²SCAN+rVV10 is usually too narrow, so it needn't be nearer the real one than the gap without."], "caution": "Some of these results are doubtful; see the notes after them.", "structure": {"cell": {"a": 9.616}, "sites": [["Th", "12a", 0.375, 0, 0.25], ["Bi", "16c", 0.0791, 0.0791, 0.0791]], "relaxed_in": "r²SCAN+rVV10", "starting_structure": "a calculated one from the Materials Project"}, "values": {"electronic_permittivity": 29.6, "refractive_index": 5.44, "principal_refractive_indices": [5.441, 5.441, 5.441], "birefringence": 0.0, "reflectance_below_the_gap": 0.475, "electronic_polarisability_Å3_per_formula_unit": 48.0, "electronic_permittivity_tensor": [[29.6, 0, 0], [0, 29.6, 0], [0, 0, 29.6]], "born_charges_e": [{"site": "Th", "mean": 4.74, "tensor": [[5.15, 0, 0], [0, 4.53, -0.27], [0, 0.27, 4.53]]}, {"site": "Bi", "mean": -3.55, "tensor": [[-3.55, -0.56, -0.14], [-0.14, -3.55, -0.56], [-0.56, -0.14, -3.55]]}]}, "ground_state": {"method": "r²SCAN+rVV10", "program": "dft", "energy_above_hull_meV_per_atom": 0, "magnetic_order": "none"}, "notes_on_the_results": {"notes": ["The DFT code puts the error of ε∞ from its k-points at 0.38, or 1.3% of its mean, which is within the 5% that we allow.", "Where the gap without exact exchange is narrow or closed, as it is here, HSE06's electronic permittivity can be far off.", "Spin–orbit coupling closes the gap in r²SCAN+rVV10, so these values, which leave it out, may be far off.", "The remaining notes are on the crystal's structure and ground state.", "Spin–orbit coupling takes the ground state's density of states at the Fermi level from 0.00 to 0.03 per eV per atom."]}, "run_times": {"this_property": ["HSE06 single point (14 atoms, 3×3×3 k-mesh): 39 s on 16 vCPUs (AMD EPYC).", "HSE06 DFPT permittivity and Born charges with their ground state (14 atoms, 3×3×3 k-mesh, 10×10×10 k-mesh for the field's response in a reduced basis, 2×2×2 k-mesh for the exact exchange in that response): 31 min on 32 vCPUs (AMD EPYC).", "Together these used 17 vCPU-hours."]}}